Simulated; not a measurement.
{"formula": "Ti4Ir3Pd", "space_group": "Pmma", "property": "electric field gradients and quadrupole couplings", "method": {"name": "r²SCAN", "program": "our DFT code", "known_error": "These runs use's own PAW data, which differ from the ground state's."}, "notes": ["The gradients are for atoms at rest. Vzz is the tensor's principal value of largest size. A coupling is the size of eQVzz/h, for the isotope's tabulated quadrupole moment Q (Stone, IAEA, INDC(NDS)-0833, 2021). A site's number counts its element's sites in the structure's order.", "Spin–orbit coupling is left out, which can move the gradients at and beside Ir. In our tests it moved some heavy elements' by next to nothing, and Bi's in Bi₂Se₃ by over half."], "caution": "Some of these results are doubtful; see the notes after them.", "structure": {"cell": {"a": 8.992, "b": 5.796, "c": 4.617}, "sites": [["Ti", "4g", 0, 0.2452, 0], ["Ti", "4k", 0.25, 0.2468, 0.4264], ["Ir", "2c", 0, 0, 0.5], ["Ir", "2e", 0.25, 0, 0.9058], ["Ir", "2f", 0.25, 0.5, 0.9237], ["Pd", "2d", 0, 0.5, 0.5]], "relaxed_in": "r²SCAN", "starting_structure": "a calculated one from the Alexandria database"}, "values": {"sites": {"Ti1": {"Vzz_1e21_V_per_m2": -1.88, "asymmetry": 0.92, "isotope": "49Ti", "quadrupole_coupling_size_MHz": 11.2, "highest_NQR_line_MHz": 2.19}, "Ti2": {"Vzz_1e21_V_per_m2": -1.81, "asymmetry": 0.5, "isotope": "49Ti", "quadrupole_coupling_size_MHz": 10.8, "highest_NQR_line_MHz": 2.26}, "Ir1": {"Vzz_1e21_V_per_m2": 8.13, "asymmetry": 0.65, "Vzz_axis": "at 42° to its shortest bond (to Ti)", "isotope": "191Ir", "quadrupole_coupling_size_MHz": 160, "highest_NQR_line_MHz": 85.8}, "Ir2": {"Vzz_1e21_V_per_m2": 5.94, "asymmetry": 0.54, "Vzz_axis": "along c", "isotope": "191Ir", "quadrupole_coupling_size_MHz": 117, "highest_NQR_line_MHz": 61.4}, "Ir3": {"Vzz_1e21_V_per_m2": -8.93, "asymmetry": 0.16, "Vzz_axis": "along b (towards a neighbouring Ir)", "isotope": "191Ir", "quadrupole_coupling_size_MHz": 176, "highest_NQR_line_MHz": 88.5}, "Pd": {"Vzz_1e21_V_per_m2": 5.23, "asymmetry": 0.12, "isotope": "105Pd", "quadrupole_coupling_size_MHz": 83.4, "highest_NQR_line_MHz": 25.0}}}, "ground_state": {"method": "r²SCAN", "program": "our DFT code", "energy_above_hull_meV_per_atom": 37, "magnetic_order": "none"}, "notes_on_the_results": {"notes": ["At Ir2, a coarser mesh of k-points changes the gradient by 15%.", "At Ir3, a coarser mesh of k-points changes the gradient by 10%.", "By Löwdin's projections in our DFT code, Ir1's d orbitals hold 8.02 electrons, and dxy + dx²−y² − (dxz + dyz)/2 − dz² is −0.08, with z along the axis of Vzz; Ir2's d orbitals hold 8.00 electrons, and dxy + dx²−y² − (dxz + dyz)/2 − dz² is −0.04, with z along the axis of Vzz; Ir3's d orbitals hold 8.00 electrons, and dxy + dx²−y² − (dxz + dyz)/2 − dz² is +0.05, with z along the axis of Vzz. These counts move charge from anions to cations, so they compare only between sites with like neighbours, and to about 0.03 electron. A positive imbalance makes Vzz more positive, but uneven p orbitals, which aren't counted, often outweigh it.", "The gradient at Pd is what is left of large parts that cancel. In our repeats of gradients over 0.3 × 10²¹ V/m² that passed our other checks, our DFT code's and VASP's sizes differed by over a quarter at 3 of 36 sites of Pd.", "The gradient at Ir1, Ir2 and Ir3 is less sure than the known error says.", "At Ti1, Ti2 and Pd, a coarser mesh of k-points may change the gradient by up to a quarter, or by 0.04 × 10²¹ V/m² where it is small.", "Where the asymmetry is near 1, Vzz's sign and axis say little."]}, "run_times": {"this_property": ["Our DFT code, r²SCAN single point with electric field gradients (16 atoms, 792 k-points): 3.0 min on 4 vCPUs (Intel Xeon).", "Our DFT code, r²SCAN single point with electric field gradients on a coarser k-mesh as a check (16 atoms, 378 k-points): 3.0 min on 4 vCPUs (Intel Xeon).", "Our DFT code, r²SCAN single point (16 atoms, 378 k-points): 20 s on 16 vCPUs (AMD EPYC).", "Together these used 30 vCPU-minutes."]}}